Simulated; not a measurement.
{"material": "amorphous SiO₂/largely crystalline HfO₂ with an oxide layer of 50% Ca and 50% Nb, at 3.6×10¹⁴ cations/cm²", "family": "thinner and thicker dipole layers between amorphous silica and largely crystalline hafnia", "design": {"dopant": "Ca", "codopant": "Nb", "share": 50, "cations": 4}, "added_cations_1e14_per_cm2": {"Ca": 1.81, "Nb": 1.81}, "method": "Learned potentials made this structure. NEP89 quenched the two films, and PET-MAD relaxed them, and then, with every mass set to 25 u, melted the middle of the stack at 5000 K, held it at 3200 K for 4.5 ps, cooled it to 1400 K in 9 ps and then to 100 K, and relaxed it. r²SCAN at 500 eV (PAW, Γ point, dipole correction) then relaxed it for up to 12 steps, towards 0.12 eV/Å. Atoms tagged 0 stayed where the potentials put them, and those tagged 2 moved as one body. The undoped stacks' and crystalline oxides' values were calculated beforehand in the DFT code, with the same PAW files. A threshold shift is the vacuum step of a blank, which is the same stack with a layer of HfO₂, less this stack's. The blank's layer has as many cations as this one. What HSE06 adds to the blank is taken from a blank with eight. No cell was tested for whether bonds still join the silica to the hafnia.", "check_against_measurements": "At this dose the method failed its check. With La, Al and Y, mean shifts from the blank were 0.165 V off, where predicting no shift gives 0.166, though the three came out in the measured order. From the stack with no layer, which wasn't the check's zero, they were 0.05 V off. The measured values were interpolated or scaled from other doses, and the other elements and quantities are unchecked at this one. No measured shift was compared for Ca. No measured shift was compared for Nb.", "limits": "There is no silicon channel, gate metal or fixed charge, and the layer was put at the interface by hand. The potentials have no explicit long-range electrostatics. PET-MAD's energies favour large dipoles more than r²SCAN's do, so it probably exaggerates differences between layers. The slab's free faces can set its gap. The melt's height is fixed by an assumed volume for each oxide, which the added thickness mostly repeats.", "note": "This is one small glass. Its step scatters from glass to glass by 0.6 to 1.2 V, depending on the layer, so only the mean of many is a prediction. A state's shares are as the DFT code divides it among the atoms, and another division would give other shares.", "zero_of_the_shifts": "The blank only adds HfO₂ to HfO₂, which should shift nothing, yet its vacuum step lies 0.21 ± 0.05 V from that of the stack with no layer, for an unknown cause. So the zero of these shifts is unsure by about that much, and those from the blank were mostly more negative than the measured ones.", "threshold_shift_of_all_cells_V": {"mean": -0.224, "standard_error": 0.067, "cells": 128, "mean_from_the_stack_with_no_layer": -0.011}, "r2SCAN": {"vacuum_step_hafnia_less_silica_eV": -0.913, "slab_gap_eV": 3.173, "highest_filled_state_shares": {"Si": 0.04, "O": 0.94, "Hf": 0.0, "Nb": 0.0, "Ca": 0.02}, "lowest_empty_state_shares": {"Si": 0.02, "O": 0.33, "Hf": 0.02, "Nb": 0.63, "Ca": 0.0}, "threshold_shift_V": -0.018, "largest_force_left_eV_per_angstrom": 0.109, "dopants": {"Ca": {"effective_coordination_number": 4.64, "oxygen_bond_angstrom": 2.338, "share_of_its_oxygens_on_Si": 0.5, "share_of_its_oxygens_on_Hf": 0.58}, "Nb": {"effective_coordination_number": 5.38, "oxygen_bond_angstrom": 1.981, "share_of_its_oxygens_on_Si": 0.45, "share_of_its_oxygens_on_Hf": 0.55}}, "Si_O_Si_bridges": 44, "oxygens_on_one_Si": 8, "O_O_bonds": 0}, "structure_from_the_learned_potentials": {"cell_angstrom": [10.5, 10.5, 28.0], "elements": "Si O Si O O Si Si O Si O O O O Si O Si O O O O Si O Si O O Si Si Si O O O O Si O O Si O O O Si O O O Si O Si O O O O O O O Si Si O O O O O O O Si Si Si O Si O O Si O O O Hf O O O Hf Hf O Hf O O O O O O O O O O Hf O O O Hf O O O Hf O O O O O Hf O O O Hf O Hf O Hf Hf O Hf O O O O O Hf Hf O Hf Hf O O O Hf O Hf Hf O O Hf O O O Hf O Hf Hf O O O O Nb Ca Nb Ca O O O", "tags": "00001100011011111111101000011110101011010100110101001100111000000000110012211121221212212221111111212211222122122122121112221111221221122122211111111111111", "positions_angstrom": [[4.75, 7.036, 8.811], [2.42, 5.132, 6.065], [0.911, 1.338, 6.33], [9.968, 1.146, 5.561], [8.257, 1.262, 12.403], [7.317, 5.662, 9.446], [4.015, 5.354, 6.443], [6.361, 6.863, 9.021], [9.177, 10.267, 5.994], [10.431, 7.92, 10.241], [5.515, 1.718, 12.072], [8.077, 5.046, 8.164], [3.073, 4.238, 10.416], [4.128, 0.943, 12.418], [6.423, 4.758, 10.483], [9.297, 7.277, 11.199], [3.112, 2.154, 12.211], [8.408, 8.561, 11.587], [4.272, 0.61, 9.236], [2.175, 8.989, 9.387], [1.759, 4.734, 9.58], [4.184, 5.686, 8.052], [3.009, 10.284, 9.971], [8.884, 2.545, 8.276], [4.571, 6.675, 5.654], [6.017, 2.934, 6.418], [1.333, 4.062, 6.658], [6.864, 0.978, 11.649], [9.532, 6.57, 12.638], [8.419, 5.798, 14.996], [3.769, 10.116, 11.484], [9.097, 10.41, 7.634], [0.587, 3.844, 12.213], [2.568, 8.235, 5.674], [4.174, 0.331, 13.901], [8.727, 3.839, 7.302], [10.412, 10.25, 12.371], [6.897, 1.106, 10.023], [7.56, 3.459, 6.213], [8.848, 5.33, 13.492], [10.188, 4.301, 6.665], [7.586, 4.548, 12.788], [1.618, 2.688, 5.824], [0.97, 7.788, 9.026], [1.573, 6.284, 9.132], [0.369, 0.871, 11.24], [4.386, 8.223, 7.75], [1.771, 0.731, 10.454], [6.209, 0.022, 7.67], [9.738, 0.79, 10.073], [0.701, 8.116, 7.492], [10.209, 9.089, 5.473], [0.535, 4.472, 10.684], [3.325, 3.741, 11.937], [6.171, 10.5, 6.04], [0.667, 1.459, 7.93], [8.524, 6.21, 10.332], [4.777, 4.181, 12.433], [4.209, 7.334, 10.262], [5.818, 1.536, 5.578], [7.659, 10.104, 5.464], [1.819, 3.884, 8.18], [4.148, 8.184, 6.128], [5.887, 1.155, 8.779], [1.2, 8.951, 6.188], [4.926, 4.071, 6.025], [9.696, 1.158, 8.52], [5.078, 9.391, 5.538], [10.061, 4.259, 13.384], [6.17, 4.944, 12.086], [1.77, 10.483, 6.2], [5.759, 2.565, 7.988], [4.081, 0.396, 18.812], [4.302, 2.565, 22.112], [0.302, 9.569, 20.524], [6.751, 4.567, 18.307], [2.05, 2.472, 16.938], [5.426, 9.476, 18.448], [6.968, 7.815, 21.009], [6.648, 9.983, 12.278], [4.304, 6.064, 22.111], [3.159, 0.816, 22.534], [9.665, 1.151, 17.899], [5.601, 7.814, 22.481], [1.622, 9.659, 16.89], [0.304, 6.067, 20.523], [5.552, 9.568, 20.525], [6.656, 7.819, 18.948], [0.349, 4.315, 22.478], [8.078, 2.565, 20.72], [8.08, 6.066, 20.718], [0.287, 5.945, 18.442], [9.064, 6.526, 17.434], [5.409, 4.373, 15.221], [1.552, 4.41, 18.885], [5.475, 6.16, 18.427], [9.449, 4.271, 18.758], [1.472, 0.86, 18.874], [8.408, 4.316, 22.531], [5.333, 6.336, 14.856], [5.549, 2.567, 20.525], [3.16, 7.816, 22.533], [0.403, 2.265, 12.029], [1.383, 6.356, 16.802], [0.299, 2.564, 20.521], [9.554, 2.564, 22.108], [3.158, 4.316, 22.536], [7.527, 2.712, 16.688], [5.6, 4.314, 22.481], [9.556, 9.565, 22.112], [6.871, 0.542, 18.743], [9.553, 6.064, 22.109], [0.352, 0.817, 22.48], [8.548, 4.501, 16.989], [1.717, 4.316, 21.008], [2.83, 9.566, 20.721], [3.013, 0.76, 17.281], [5.552, 6.065, 20.524], [9.139, 9.286, 17.249], [8.687, 8.827, 14.495], [1.173, 7.895, 18.808], [8.41, 0.818, 22.536], [4.304, 9.566, 22.11], [6.967, 0.816, 21.01], [5.717, 8.452, 14.41], [0.236, 9.784, 18.384], [8.1, 7.848, 16.25], [4.766, 1.578, 16.419], [2.827, 2.566, 20.723], [2.831, 6.065, 20.721], [5.521, 3.368, 16.893], [5.6, 0.817, 22.483], [1.716, 0.815, 21.006], [2.663, 7.867, 16.959], [4.068, 7.716, 18.354], [8.079, 9.566, 20.728], [1.719, 7.816, 21.007], [4.135, 9.546, 16.501], [8.41, 7.813, 22.535], [0.351, 7.817, 22.48], [6.966, 4.316, 21.007], [6.68, 9.392, 16.758], [7.894, 0.676, 17.076], [0.464, 2.762, 18.259], [6.36, 6.715, 16.538], [10.386, 3.901, 16.546], [5.856, 6.372, 12.822], [4.229, 4.776, 17.591], [5.477, 10.136, 15.144], [2.271, 4.505, 16.009], [8.61, 9.852, 12.947], [5.208, 8.288, 11.888], [2.06, 4.3, 12.835], [3.534, 6.814, 15.397], [7.097, 0.548, 15.018]]}, "structure_after_r2SCAN": {"cell_angstrom": [10.5, 10.5, 28.0], "elements": "Si O Si O O Si Si O Si O O O O Si O Si O O O O Si O Si O O Si Si Si O O O O Si O O Si O O O Si O O O Si O Si O O O O O O O Si Si O O O O O O O Si Si Si O Si O O Si O O O Hf O O O Hf Hf O Hf O O O O O O O O O O Hf O O O Hf O O O Hf O O O O O Hf O O O Hf O Hf O Hf Hf O Hf O O O O O Hf Hf O Hf Hf O O O Hf O Hf Hf O O Hf O O O Hf O Hf Hf O O O O Nb Ca Nb Ca O O O", "tags": "00001100011011111111101000011110101011010100110101001100111000000000110012211121221212212221111111212211222122122122121112221111221221122122211111111111111", "positions_angstrom": [[4.75, 7.036, 8.811], [2.42, 5.132, 6.065], [0.911, 1.338, 6.33], [9.968, 1.146, 5.561], [8.479, 1.38, 12.178], [7.342, 5.678, 9.425], [4.015, 5.354, 6.443], [6.361, 6.863, 9.021], [9.177, 10.267, 5.994], [10.406, 8.007, 10.211], [5.673, 1.915, 11.862], [8.077, 5.046, 8.164], [3.171, 4.378, 10.352], [4.325, 1.054, 12.265], [6.5, 4.673, 10.39], [9.261, 7.404, 11.188], [3.28, 2.229, 11.981], [8.331, 8.644, 11.661], [4.287, 0.617, 9.2], [2.222, 8.951, 9.375], [1.799, 4.747, 9.558], [4.184, 5.686, 8.052], [3.08, 10.232, 9.979], [8.884, 2.545, 8.276], [4.571, 6.675, 5.654], [6.017, 2.934, 6.418], [1.333, 4.062, 6.658], [7.041, 1.127, 11.569], [9.616, 6.576, 12.528], [8.592, 5.718, 14.854], [3.97, 10.149, 11.438], [9.097, 10.41, 7.634], [0.725, 3.79, 12.18], [2.568, 8.235, 5.674], [4.412, 0.594, 13.802], [8.727, 3.839, 7.302], [10.49, 10.241, 12.402], [6.983, 0.998, 9.94], [7.56, 3.459, 6.213], [8.977, 5.3, 13.345], [10.188, 4.301, 6.665], [7.729, 4.486, 12.651], [1.618, 2.688, 5.824], [0.97, 7.788, 9.026], [1.541, 6.286, 9.136], [0.433, 0.837, 11.248], [4.386, 8.223, 7.75], [1.84, 0.638, 10.495], [6.209, 0.022, 7.67], [9.827, 0.777, 10.058], [0.701, 8.116, 7.492], [10.209, 9.089, 5.473], [0.619, 4.392, 10.656], [3.454, 3.828, 11.84], [6.171, 10.5, 6.04], [0.667, 1.459, 7.93], [8.484, 6.342, 10.303], [4.858, 4.337, 12.407], [4.256, 7.394, 10.262], [5.818, 1.536, 5.578], [7.659, 10.104, 5.464], [1.819, 3.884, 8.18], [4.148, 8.184, 6.128], [5.887, 1.155, 8.779], [1.2, 8.951, 6.188], [4.926, 4.071, 6.025], [9.696, 1.158, 8.52], [5.078, 9.391, 5.538], [10.189, 4.244, 13.3], [6.316, 4.934, 11.986], [1.77, 10.483, 6.2], [5.759, 2.565, 7.988], [4.603, 0.653, 18.399], [4.92, 2.793, 21.733], [0.92, 9.796, 20.145], [7.286, 4.77, 17.932], [2.693, 2.703, 16.524], [5.904, 9.703, 18.106], [7.586, 8.043, 20.631], [6.699, 10.254, 12.429], [4.923, 6.291, 21.732], [3.777, 1.043, 22.155], [10.245, 1.376, 17.482], [6.219, 8.041, 22.103], [2.108, 9.861, 16.503], [0.922, 6.295, 20.145], [6.171, 9.795, 20.147], [7.3, 8.042, 18.49], [0.967, 4.542, 22.1], [8.696, 2.793, 20.342], [8.699, 6.293, 20.34], [0.825, 6.124, 18.094], [9.571, 6.636, 17.162], [5.808, 4.513, 14.971], [2.134, 4.624, 18.512], [5.937, 6.338, 18.096], [10.043, 4.411, 18.425], [2.05, 1.088, 18.477], [9.027, 4.543, 22.153], [5.747, 6.484, 14.599], [6.168, 2.794, 20.146], [3.779, 8.044, 22.154], [0.585, 2.212, 12.057], [1.842, 6.57, 16.437], [0.917, 2.792, 20.142], [10.172, 2.792, 21.73], [3.776, 4.544, 22.158], [8.009, 2.871, 16.328], [6.218, 4.542, 22.102], [10.175, 9.792, 21.733], [7.422, 0.788, 18.429], [10.171, 6.292, 21.73], [0.97, 1.044, 22.102], [9.076, 4.605, 16.671], [2.335, 4.543, 20.629], [3.449, 9.794, 20.343], [3.545, 0.945, 16.836], [6.171, 6.292, 20.145], [9.574, 9.51, 17.13], [9.008, 8.767, 14.46], [1.766, 8.111, 18.434], [9.029, 1.045, 22.157], [4.922, 9.793, 21.732], [7.585, 1.043, 20.632], [6.019, 8.591, 14.146], [0.787, 10.023, 18.032], [8.456, 8.042, 16.319], [5.44, 1.653, 16.047], [3.446, 2.794, 20.344], [3.449, 6.292, 20.343], [6.0, 3.521, 16.616], [6.219, 1.045, 22.104], [2.335, 1.042, 20.628], [3.138, 8.067, 16.646], [4.592, 7.941, 18.044], [8.697, 9.793, 20.349], [2.337, 8.043, 20.629], [4.615, 9.694, 16.131], [9.028, 8.04, 22.157], [0.969, 8.044, 22.101], [7.584, 4.543, 20.629], [7.1, 9.715, 16.428], [8.424, 0.903, 16.778], [1.078, 2.97, 17.883], [6.695, 6.974, 16.265], [10.946, 4.064, 16.187], [6.18, 6.45, 12.565], [4.74, 4.928, 17.366], [5.933, 10.326, 14.758], [2.651, 4.73, 15.492], [8.712, 9.975, 13.066], [5.669, 8.375, 11.586], [2.192, 4.302, 12.795], [3.956, 6.925, 15.109], [7.766, 0.569, 14.596]]}, "run_times": ["melt and quench of 2 cells with the learned potential PET-MAD, 64 runs (155 atoms): 2,238 to 5,243 s each on 4 vCPUs (AMD EPYC, Intel Xeon).", "r²SCAN relaxation, 128 runs (155 atoms): 98 to 640 s each on 16 vCPUs (AMD EPYC, Intel Xeon).", "HSE06 single point, 4 runs (155 atoms): 400 to 647 s each on 16 vCPUs (AMD EPYC)."]}